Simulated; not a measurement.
{"formula": "Co3(BO3)(PO4)", "space_group": "Cm", "property": "refractive index and optical absorption", "method": {"name": "r²SCAN+U by independent particles, moved to HSE06's gap, without excitons, local fields, phonons or spin–orbit coupling", "program": "dft", "known_error": "We have no test on magnets, and in our tests on 54 other crystals with direct gaps over 1.2 eV, it missed the refractive index measured below the gap by 3% on average."}, "notes": ["In a magnet one shift for all transitions is crude, and those within an ion's own shell, which colour many such crystals, are missing.", "The onsets share the error of HSE06's gap. In our tests on 44 magnetic insulators of 3d metals, HSE06 missed the measured gap, mostly an edge of absorption, by 0.7 eV on average, and was usually too wide.", "The remaining notes are on the crystal's structure and ground state.", "In our tests on oxides, the gap in r²SCAN with a U missed measured ones by 0.5 eV on average, and was about as often too wide as too narrow.", "r²SCAN+U can choose the wrong magnetic order, or give one to a crystal that really has none."], "structure": {"cell": {"a": 9.823, "b": 12.694, "c": 4.899, "beta": 119.7}, "sites": [["Co", "4b", 0, 0.1106, 0], ["Co", "4b", 0.0176, 0.3578, 0.0544], ["Co", "4b", 0.1921, 0.2457, 0.693], ["B", "4b", 0.3593, 0.2829, 0.3561], ["P", "2a", 0.1898, 0, 0.693], ["P", "2a", 0.6527, 0, 0.7145], ["O", "2a", 0.044, 0, 0.7344], ["O", "2a", 0.1403, 0, 0.3417], ["O", "2a", 0.5669, 0, 0.9072], ["O", "2a", 0.8315, 0, 0.9358], ["O", "4b", 0.1061, 0.4002, 0.5111], ["O", "4b", 0.209, 0.2797, 0.1096], ["O", "4b", 0.2864, 0.0997, 0.8502], ["O", "4b", 0.3888, 0.2781, 0.6622], ["O", "4b", 0.4845, 0.2858, 0.3001]], "relaxed_in": "r²SCAN+U (U = 2.3 eV on Co)", "starting_structure": "a measured one from the Crystallography Open Database"}, "values": {"refractive_index_at_long_wavelengths": 1.75, "electronic_permittivity": 3.08, "refractive_index_at_589_nm": 1.78, "refractive_index_at_589_nm_by_polarisation": {"along b": 1.76, "at 17° from a": 1.78, "at 47° from c": 1.79}, "birefringence_at_long_wavelengths": 0.031, "birefringence_at_589_nm": 0.034, "abbe_number": 46, "onset_of_direct_absorption_at_1_per_μm_eV": 4.76, "onset_above_band_gap_eV": 0.17, "onset_of_direct_absorption_at_10_per_μm_eV": 5.82, "direct_absorption_at_589_nm_per_μm": 0, "efficiency_of_an_ideal_solar_cell_0.5_μm_thick_by_direct_absorption_percent": 0.0}, "ground_state": {"method": "r²SCAN+U", "program": "dft", "energy_above_hull_meV_per_atom": 5, "magnetic_order": "antiferromagnetic"}, "notes_on_the_results": {"notes": ["Every transition is moved up by 1.15 eV, which makes the least direct gap 4.59 eV, as in HSE06. That is also its band gap, to within 0.02 eV.", "The transition across r²SCAN+U's least direct gap is forbidden or nearly so: its Kane energy 2|p|²/m is under 0.01 eV. No transition at that point up to 3.0 eV higher has a mean Kane energy of 1 eV.", "Some polarisation reaches 1 per μm at 4.63 eV, and at 4.88 eV all of them do, a spread of 0.25 eV. The first polarisation lies at 14° from c and the last along a, 73° apart. In between, the strongest absorption falls back to 0.85 per μm, at 4.72 eV."]}, "run_times": {"this_property": ["HSE06 single point with band energies (48 atoms, 18 k-points, bands at 2 k-points, spin-polarised): 2.3 min on 32 vCPUs (AMD EPYC).", "r²SCAN+U single point with independent-particle optics, 2 runs (48 atoms, 84 k-points, spin-polarised): 12 min (1 k-point for the optics, 130 empty bands) and 46 min (184 empty bands) on 16 vCPUs (AMD EPYC).", "Together these used 17 vCPU-hours."]}}